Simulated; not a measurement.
{"conductor": "Ru (hcp)", "boundary": "(10-13)[1-210] symmetric tilt boundary", "disorientation_deg": 62, "guest": "Mg", "series": ["The resistance that guests add to the (10-13)[1-210] symmetric tilt boundary of Ru (hcp)", "The resistance that Mg adds to conductors' grain boundaries"], "method": "Landauer transmission at zero bias between two semi-infinite perfect crystals, from plane-wave PAW DFT in our DFT code, in r²SCAN, PBEsol and LAK (the meta-GGA of Lebeda, Aschebrock and Kümmel), all on one structure. The junction's potential comes from a slab of 78 atoms, with about 15 Å or more of each crystal, k-points that span 38 Å or more, a Gaussian smearing of 0.1 eV and no search for lower electronic states. Each crystal's potential comes from a bulk run of its own. The plane waves fade out smoothly around 450 eV in r²SCAN, 360 eV in PBEsol and 570 eV in LAK. The conductance per area, G, is averaged over the electrons' energies at 300 K, with the atoms at rest, and is summed over 1,124 inequivalent k-points in r²SCAN, which the program refined. With G₁ and G₂ the perfect crystals' ballistic conductances, the specific resistance is 1/G − (1/G₁ + 1/G₂)/2, a formula that takes the arriving electrons' directions to be randomised. 1 fΩ m² is 10⁻¹⁵ Ω m². Those sizes and methods are of the cell with 4.5 guests per nm². The clean boundary has the same cutoffs, in its own repeat.", "structure_found_by": "The clean boundary is flat, ordered and at 0 K. 1,768 trials on interatomic potentials, ranked by the learned potential PET-MAD, proposed its forms. r²SCAN relaxed the best in a periodic bicrystal, whose boundaries are about 13 Å apart, and this is the lowest that ended soundly, or the simplest that ties with it. It was then set between two perfect crystals at r²SCAN's lattice, which were held at the offset of that bicrystal's grains, and r²SCAN relaxed the 18 Å between them again, in a slab with about 7 Å or more of each. At 1.5 guests per nm², a learned potential proposed the guest's sites, r²SCAN relaxed 6 of them, and the lowest sound one was taken. Each denser cell starts from that site in a smaller repeat, with no new search, so it needn't be the lowest form at its coverage, and whether it would form wasn't calculated. Every cell was relaxed as a bicrystal with guests at one of its two boundaries, whose grains could part and slide, and then between perfect crystals as the clean one was. The guests are an ordered array, and not a random one. The dilute guest had no moment over 0.1 μB, so no cell has spin.", "tests": "On 15 ordered grain boundaries in 11 conductors, 25 Å of each crystal in the slab changed the resistance by at most 0.5%. Relaxing a region about 10 Å thicker around each of those boundaries changed its resistance by at most 2%. As a second code, SIESTA with TBtrans repeated 200 of our smaller ordered boundaries in PBEsol, on the same structures and by the same formula. Of those, 95 had a guest, and 183 were drawn at random. It gave no result on 2 more. Our DFT code's whole resistance differed from SIESTA's by a median 1.3%, and by at most 20%. In seven null tests, in which the guest was the host's own atom in a shaken supercell, the resistance came within 1.5% of the clean boundary's, and our margin for a real change is twice that. Without the refined run, what the guests add in the main method moved by a median 0.2% of the clean boundary's resistance, and by at most 3%, in 51 cells of 19 cases. A null test at copper's coherent twin was then 3.6% off, so without that run the margin is 7% at a boundary that reflects under a tenth.", "lab_check": "We found no usable measurement of what a known amount of an impurity adds to a boundary's resistance. On elemental metals' clean boundaries this method missed its lab check, as in earlier studies, since real polycrystals resisted up to several times as much.", "the_dilute_site": {"about": "In r²SCAN, PBEsol and RPBE, on r²SCAN's structures, scaled to each method's lattice, at a fixed length and at 0 K. A negative energy favours the boundary over the guest's lowest site in the bulk. In 20 tests, twice the area moved such an energy by about 0.04 eV on average (3 to 6% of the mean size), and by 0.2 eV at most. The lab check above isn't of these energies.", "sort": "in place of Ru", "distance_from_the_boundary's_plane_A": 0.0}, "by_coverage": [{"guests_per_nm2": 1.5, "guests'_spacing_along_their_rows_and_between_those_A": [8.1, 8.2], "doubts": ["Some of these results are doubtful; see the notes after them."], "results": {"r²SCAN": {"specific_resistance_fOhm_m2": 0.434, "conductance_per_fOhm_m2": 0.9987, "perfect_crystal's_ballistic_conductance_per_fOhm_m2": 1.76, "percent_of_channels_reflected": 43.3, "program's_estimate_of_the_k_sum's_error_in_the_conductance_percent": 0.9}, "PBEsol": {"specific_resistance_fOhm_m2": 0.436, "conductance_per_fOhm_m2": 0.9929, "perfect_crystal's_ballistic_conductance_per_fOhm_m2": 1.75, "percent_of_channels_reflected": 43.3, "program's_estimate_of_the_k_sum's_error_in_the_conductance_percent": 0.8}, "LAK": {"specific_resistance_fOhm_m2": 0.434, "conductance_per_fOhm_m2": 1.001, "perfect_crystal's_ballistic_conductance_per_fOhm_m2": 1.77, "percent_of_channels_reflected": 43.5, "program's_estimate_of_the_k_sum's_error_in_the_conductance_percent": 0.9}}, "clean_boundary's_specific_resistance_fOhm_m2": {"r²SCAN": 0.319, "PBEsol": 0.32, "LAK": 0.319}, "added_resistance_fOhm_m2": {"r²SCAN": 0.115, "PBEsol": 0.116, "LAK": 0.116}, "added_as_percent_of_the_clean": {"r²SCAN": 36, "PBEsol": 36, "LAK": 36}, "agreement": "All 3 methods with a value have it raise the resistance, by 36%.", "in_r²SCAN": {"guest's_neighbours_within_1.25_times_its_shortest_bonds_A": {"Ru": [2.76, 2.76, 2.78, 2.78, 2.78, 2.78, 2.78, 2.78, 2.8, 2.8, 2.8, 2.8]}, "widening_over_the_clean_boundary_A": 0.03, "grains'_slide_from_the_start_A": 0.0, "largest_change_in_a_distance_under_3.5_A_from_the_start_A": 0.01, "guest's_Bader_charge_e": 1.6}, "notes_on_the_results": {"doubts": ["In r²SCAN and PBEsol and LAK this cell or the clean one lacks the second, refined self-consistent run, so their difference is less sure.", "In the transmission's longer slab r²SCAN leaves a force of 0.16 eV/Å on a relaxed atom."]}}, {"guests_per_nm2": 2.25, "guests'_spacing_along_their_rows_and_between_those_A": [5.4, 8.2], "doubts": ["Some of these results are doubtful; see the notes after them."], "results": {"r²SCAN": {"specific_resistance_fOhm_m2": 0.509, "conductance_per_fOhm_m2": 0.9275, "perfect_crystal's_ballistic_conductance_per_fOhm_m2": 1.76, "percent_of_channels_reflected": 47.2, "program's_estimate_of_the_k_sum's_error_in_the_conductance_percent": 0.9}, "PBEsol": {"specific_resistance_fOhm_m2": 0.509, "conductance_per_fOhm_m2": 0.9245, "perfect_crystal's_ballistic_conductance_per_fOhm_m2": 1.75, "percent_of_channels_reflected": 47.1, "program's_estimate_of_the_k_sum's_error_in_the_conductance_percent": 0.9}, "LAK": {"specific_resistance_fOhm_m2": 0.513, "conductance_per_fOhm_m2": 0.9265, "perfect_crystal's_ballistic_conductance_per_fOhm_m2": 1.77, "percent_of_channels_reflected": 47.5, "program's_estimate_of_the_k_sum's_error_in_the_conductance_percent": 0.9}}, "clean_boundary's_specific_resistance_fOhm_m2": {"r²SCAN": 0.319, "PBEsol": 0.32, "LAK": 0.319}, "added_resistance_fOhm_m2": {"r²SCAN": 0.191, "PBEsol": 0.189, "LAK": 0.194}, "added_as_percent_of_the_clean": {"r²SCAN": 60, "PBEsol": 59, "LAK": 61}, "agreement": "All 3 methods with a value have it raise the resistance, by 59% to 61%.", "in_r²SCAN": {"guest's_neighbours_within_1.25_times_its_shortest_bonds_A": {"Ru": [2.7, 2.71, 2.77, 2.77, 2.79, 2.79, 2.79, 2.79, 2.8, 2.8, 2.8, 2.8]}, "widening_over_the_clean_boundary_A": 0.05, "grains'_slide_from_the_start_A": 0.0, "largest_change_in_a_distance_under_3.5_A_from_the_start_A": 0.1, "guest's_Bader_charge_e": 1.6}, "notes_on_the_results": {"doubts": ["In r²SCAN and PBEsol and LAK this cell or the clean one lacks the second, refined self-consistent run, so their difference is less sure.", "In the transmission's longer slab r²SCAN leaves a force of 0.13 eV/Å on a relaxed atom."]}}, {"guests_per_nm2": 4.5, "guests'_spacing_along_their_rows_and_between_those_A": [2.7, 8.2], "doubts": ["Some of these results are doubtful; see the notes after them."], "results": {"r²SCAN": {"specific_resistance_fOhm_m2": 0.664, "conductance_per_fOhm_m2": 0.8105, "perfect_crystal's_ballistic_conductance_per_fOhm_m2": 1.76, "percent_of_channels_reflected": 53.8, "program's_estimate_of_the_k_sum's_error_in_the_conductance_percent": 0.8}, "PBEsol": {"specific_resistance_fOhm_m2": 0.667, "conductance_per_fOhm_m2": 0.8064, "perfect_crystal's_ballistic_conductance_per_fOhm_m2": 1.75, "percent_of_channels_reflected": 53.8, "program's_estimate_of_the_k_sum's_error_in_the_conductance_percent": 0.8}, "LAK": {"specific_resistance_fOhm_m2": 0.666, "conductance_per_fOhm_m2": 0.8106, "perfect_crystal's_ballistic_conductance_per_fOhm_m2": 1.76, "percent_of_channels_reflected": 54.0, "program's_estimate_of_the_k_sum's_error_in_the_conductance_percent": 0.8}}, "clean_boundary's_specific_resistance_fOhm_m2": {"r²SCAN": 0.319, "PBEsol": 0.32, "LAK": 0.319}, "added_resistance_fOhm_m2": {"r²SCAN": 0.346, "PBEsol": 0.347, "LAK": 0.348}, "added_as_percent_of_the_clean": {"r²SCAN": 108, "PBEsol": 108, "LAK": 109}, "agreement": "All 3 methods with a value have it raise the resistance, by 108% to 109%.", "in_r²SCAN": {"guest's_neighbours_within_1.25_times_its_shortest_bonds_A": {"Mg": [2.7, 2.7], "Ru": [2.78, 2.78, 2.79, 2.79, 2.79, 2.79, 2.87, 2.87, 2.87, 2.87]}, "widening_over_the_clean_boundary_A": 0.11, "grains'_slide_from_the_start_A": 0.01, "largest_change_in_a_distance_under_3.5_A_from_the_start_A": 0.06, "guest's_Bader_charge_e": 1.57}, "notes_on_the_results": {"doubts": ["In r²SCAN and PBEsol and LAK this cell or the clean one lacks the second, refined self-consistent run, so their difference is less sure.", "In the transmission's longer slab r²SCAN leaves a force of 0.14 eV/Å on a relaxed atom."]}}], "the_boundary": {"about": "In r²SCAN, for the clean boundary in the periodic bicrystal. A bond joins atoms within 3.24 Å. An atom is disturbed if its neighbours lie, as a root mean square, over a tenth of the shortest bond from their places in either grain.", "lattice_constants_A": [2.704, 2.704, 4.262], "energy_J_m2": 0.772, "excess_volume_A3_per_A2": 0.11, "repeat's_area_A2": 22.2, "the_boundary's_plane_is": "a mirror", "disturbed_atoms_per_nm2": 18.0, "net_bonds_missing_per_nm2": 4.5, "shortest_distances_A": {"bicrystal": {"Ru–Ru": 2.51}, "bulk": {"Ru–Ru": 2.64}}}, "structure_at_4.5_guests_per_nm2": {"guest's_place_among_the_atoms_between_counted_from_0": 14, "repeat_in_the_plane_A": [[2.7041, 0.0, 0.0], [-1.3521, 8.2173, 0.0]], "lower_crystal": {"fills_the_heights_below_A": 4.31, "vectors_A": [[-2.7041, 0.0, 0.0], [1.3521, -8.2173, 0.0], [-1.3521, 2.0022, 1.2147]], "atoms_A": [["Ru", 0.676, 3.332, 5.019], ["Ru", 2.028, 2.894, 7.246]]}, "atoms_between_A": [["Ru", 0.676, 7.098, 4.815], ["Ru", 0.676, 3.324, 5.023], ["Ru", 0.676, 0.883, 6.029], ["Ru", -0.676, 5.321, 6.235], ["Ru", 2.028, 2.888, 7.248], ["Ru", 0.676, 7.337, 7.443], ["Ru", 0.676, 4.88, 8.447], ["Ru", 0.676, 1.108, 8.679], ["Ru", -0.676, 6.882, 9.644], ["Ru", 2.028, 3.113, 9.918], ["Ru", 2.028, 0.678, 10.902], ["Ru", 0.676, 5.152, 11.053], ["Ru", 0.676, 2.655, 12.135], ["Ru", -0.676, 7.126, 12.249], ["Mg", -0.676, 4.662, 13.531], ["Ru", 2.028, 0.888, 13.532], ["Ru", -0.676, 7.126, 14.814], ["Ru", 0.676, 2.655, 14.927], ["Ru", 0.676, 5.152, 16.01], ["Ru", 2.028, 0.678, 16.161], ["Ru", 2.028, 3.113, 17.145], ["Ru", -0.676, 6.882, 17.419], ["Ru", 0.676, 1.109, 18.384], ["Ru", 0.676, 4.88, 18.616], ["Ru", 0.676, 7.337, 19.62], ["Ru", 2.028, 2.889, 19.815], ["Ru", -0.676, 5.321, 20.828], ["Ru", 0.676, 0.883, 21.033], ["Ru", 0.676, 3.324, 22.04], ["Ru", 0.676, 7.098, 22.247]], "upper_crystal": {"fills_the_heights_above_A": 22.753, "vectors_A": [[2.7041, 0.0, 0.0], [-1.3521, 8.2173, 0.0], [1.3521, -2.0022, 1.2147]], "atoms_A": [["Ru", 0.676, 4.896, 18.603], ["Ru", -0.676, 5.334, 20.83]]}}, "run_times": ["r²SCAN relaxation between two leads, in our DFT code (54 atoms): 9 s on one H200.", "r²SCAN relaxation of a bicrystal and its third vector, in our DFT code, 4 runs (88 to 132 atoms): 27 to 159 s each on 32 vCPUs (AMD EPYC, Intel Xeon).", "r²SCAN relaxation between two leads, in our DFT code, 3 runs (54 to 162 atoms): 95 to 384 s each on 32 vCPUs (AMD EPYC, Intel Xeon).", "r²SCAN transmission in our DFT code, 2 runs (156 to 234 atoms): 145 to 240 s each on one H100.", "PBEsol transmission in our DFT code, 4 runs (78 to 234 atoms): 48 to 212 s each on one H100.", "LAK transmission in our DFT code, 2 runs (156 to 234 atoms): 172 to 307 s each on one H100.", "r²SCAN transmission in our DFT code, 2 runs (78 atoms): 558 to 1,142 s each on 32 vCPUs (AMD EPYC 9755, Intel Xeon).", "LAK transmission in our DFT code, 2 runs (78 atoms): 797 to 1,535 s each on 32 vCPUs (AMD EPYC, AMD EPYC 9755).", "r²SCAN relaxation of a bicrystal and its third vector, in our DFT code, 2 runs (44 atoms): 54 to 65 s each on 16 vCPUs (AMD EPYC, Intel Xeon)."]}